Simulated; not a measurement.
{"formula": "CaMg4", "space_group": "I4/m", "property": "Bader charges", "method": {"name": "r²SCAN, with Bader's analysis of the density", "program": "our DFT code", "known_error": "In our tests on over 100 crystals, our DFT code's and VASP's mean charges of an element differed by 0.01 e in the median, and by about 0.3 e at most, in perchlorates, where our DFT code's match a calculation with all the electrons."}, "notes": ["A Bader charge is not an oxidation state: in a salt it's usually smaller, and in an alloy it also counts how the atoms share the space.", "Our own script averages the atoms' charges, and gives any maximum of the density on a bond between two like atoms of a non-metal or metalloid to those atoms.", "Electrons between the atoms, as in an electride, count as an atom's unless the density has a maximum there."], "values": {"mean_charges_e": {"Ca": 1.19, "Mg": -0.3}, "mean_basin_volumes_Å3": {"Ca": 17.1, "Mg": 28.1}}, "structure": {"cell": {"a": 7.131, "c": 5.092}, "sites": [["Ca", "2a", 0, 0, 0], ["Mg", "8h", 0.1977, 0.4338, 0]], "relaxed_in": "r²SCAN", "starting_structure": "a calculated one from the Alexandria database"}, "ground_state": {"method": "r²SCAN", "program": "our DFT code", "energy_above_hull_meV_per_atom": 67, "magnetic_order": "none"}, "run_times": {"this_property": ["Our DFT code, r²SCAN single point with Bader charges (5 atoms, 720 k-points): 12 s on 4 vCPUs (Intel Xeon)."]}}